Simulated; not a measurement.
{"formula": "C20H16N4O16Pr2", "space_group": "P-1", "property": "effective masses", "method": {"name": "r²SCAN+rVV10 without spin–orbit coupling or phonons, as the bare bands' conductivity masses, averaged over each edge's carriers at 300 K", "program": "Our DFT code and BoltzTraP2 26.3.1"}, "notes": ["A carrier's mass is the harmonic mean over directions.", "The distance to the next band is the least at one k-point, among the states within 0.1 eV of the edge.", "A density-of-states mass gives the effective density of states at 300 K, and can lie under the conductivity mass where a band isn't parabolic.", "Real 4f levels, which are left out, can lie within the gap, and then take the place of a band edge.", "Values are capped at 50 mₑ. A heavier mass is only rough, and the interpolation's noise can make it far too light.", "The remaining notes are on the crystal's structure and ground state.", "Pr is calculated as trivalent, with its 4f electrons held in the core, so their moment and levels are left out. Its PAW file is pslibrary's, regenerated with an added f projector that was set by agreement with VASP.", "Pr's filled 4f level can really lie above the anions' bands, and narrow the gap greatly.", "The gap in r²SCAN+rVV10 is usually too narrow, unless a real 4f level lies inside it."], "caution": "Some of these results are doubtful; see the notes after them.", "structure": {"cell": {"a": 7.53, "b": 9.056, "c": 9.719, "alpha": 117, "beta": 92.61, "gamma": 99.71}, "sites": [["N", "2i", 0.0842, 0.2254, 0.0045], ["N", "2i", 0.1741, 0.7259, 0.8978], ["H", "2i", 0.0272, 0.2056, 0.2094], ["H", "2i", 0.1601, 0.2706, 0.7372], ["H", "2i", 0.2163, 0.2085, 1.0044], ["H", "2i", 0.2533, 0.2666, 0.4297], ["H", "2i", 0.2611, -0.0553, 0.5617], ["H", "2i", 0.3393, 0.1292, 0.4425], ["H", "2i", 0.4044, 0.1041, 0.6658], ["H", "2i", 0.4246, 0.623, 0.0497], ["Pr", "2i", 0.3803, 0.6592, 0.6779], ["C", "2i", 0.0106, 0.7311, 0.0902], ["C", "2i", 0.0175, 0.7684, 0.8831], ["C", "2i", 0.0328, 0.291, 0.7824], ["C", "2i", 0.0437, 0.6596, 0.4349], ["C", "2i", 0.0948, 0.6612, 0.2882], ["C", "2i", 0.1744, 0.7022, 0.029], ["C", "2i", 0.2628, 0.6333, 0.2292], ["C", "2i", 0.3011, 0.6526, 0.0984], ["C", "2i", 0.3976, 0.5638, 0.287], ["C", "2i", 0.4483, 0.0456, 0.9663], ["O", "2i", 0.1145, 0.4124, 0.5659], ["O", "2i", 0.1573, 0.7468, 0.5582], ["O", "2i", 0.3176, 0.0553, 0.5725], ["O", "2i", 0.3412, 0.1961, 0.3853], ["O", "2i", 0.3582, 0.5069, 0.384], ["O", "2i", 0.3977, 0.9737, 0.8231], ["O", "2i", 0.422, 0.188, 0.0633], ["O", "2i", 0.4538, 0.448, 0.7662]], "relaxed_in": "r²SCAN+rVV10", "starting_structure": "a measured one from the Crystallography Open Database"}, "values": {"electron_mass_mₑ": 7.2, "electron_masses_by_direction_mₑ": {"at 10° from [1−11]": 4.6, "at 19° from the normal to the ac plane": 7.0, "at 25° from a": 18}, "electron_density_of_states_mass_mₑ": 6.0, "effective_density_of_conduction_states_at_300_K_per_cm3": 3.7e+20, "conduction_bottom_at": "Γ", "distance_to_the_next_conduction_band_eV": 0.02, "hole_mass_mₑ": 46, "hole_masses_by_direction_mₑ": {"at 13° from b": 26, "at 4° from a": 50, "at 8° from the normal to the ab plane": "over 50"}, "hole_density_of_states_mass_mₑ": 18, "effective_density_of_valence_states_at_300_K_per_cm3": 1.9e+21, "valence_top_at": "Γ", "distance_to_the_next_valence_band_eV": 0.0}, "ground_state": {"method": "r²SCAN+rVV10", "program": "our DFT code", "energy_above_hull_meV_per_atom": 137, "magnetic_order_without_4f_moments": "none"}, "notes_on_the_results": {"notes": ["Holes, whose edge lies at Γ: 26.1 mₑ at 13° from b, 49.8 at 4° from a and 130 at 8° from the normal to the ab plane, with a harmonic mean of 45.5. Their density-of-states mass, with all bands and valleys, is 17.7 mₑ. At the edge's own wavevector, the next band lies 0.03 eV lower. Among the states within 0.1 eV of the edge, that vertical distance falls to zero.", "A check of the slopes at some points suggests that the interpolation makes the holes about 9% too heavy."], "on_the_method": {"known_error": "We have no test on bands as narrow as its electrons' and holes', whose masses depend strongly on the functional, and whose real carriers often hop as small polarons."}}, "run_times": {"this_property": ["Our DFT code, r²SCAN+rVV10 single point with band energies, 4 runs (58 atoms, 18 k-points): from 30 s (bands at 61 k-points) to 64 s (bands at 320 k-points) on 16 vCPUs (AMD EPYC), summing to 3.3 min.", "BoltzTraP2, band interpolation and Boltzmann transport (58 atoms, 8 bands, 328 irreducible k-points): 4 s on 4 vCPUs (AMD EPYC).", "Together these used 53 vCPU-minutes."]}}